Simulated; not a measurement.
{"formula": "Mg2HfRh4Ga", "space_group": "P4/mmm", "property": "electric field gradients and quadrupole couplings", "method": {"name": "r²SCAN", "program": "dft", "known_error": "In our tests on 74 crystals, 83 quadrupole couplings of various elements lay typically 10% from the measured ones, and within 25% four times in five, though small ones can be far off."}, "notes": ["The gradients are for atoms at rest. Vzz is the tensor's principal value of largest size. A coupling is the size of eQVzz/h, for the isotope's tabulated quadrupole moment Q (Stone, IAEA, INDC(NDS)-0833, 2021). A site's number counts its element's sites in the structure's order.", "Spin–orbit coupling is left out, which can move the gradients at and beside Hf. In our tests it moved some heavy elements' by next to nothing, and Bi's in Bi₂Se₃ by over half."], "caution": "Some of these results are doubtful; see the notes after them.", "values": {"sites": {"Mg1": {"Vzz_1e21_V_per_m2": -0.41, "asymmetry": 0.0, "isotope": "25Mg", "quadrupole_coupling_size_MHz": 1.98, "highest_NQR_line_MHz": 0.595}, "Mg2": {"Vzz_1e21_V_per_m2": 0.62, "asymmetry": 0.0, "isotope": "25Mg", "quadrupole_coupling_size_MHz": 3.0, "highest_NQR_line_MHz": 0.899}, "Hf": {"Vzz_1e21_V_per_m2": 1.1, "asymmetry": 0.0, "isotope": "177Hf", "quadrupole_coupling_size_MHz": 89.9, "highest_NQR_line_MHz": 19.3}, "Rh": {"Vzz_1e21_V_per_m2": -3.21, "asymmetry": 0.71}, "Ga": {"Vzz_1e21_V_per_m2": 0.52, "asymmetry": 0.0, "Vzz_axis": "along c", "isotope": "69Ga", "quadrupole_coupling_size_MHz": 2.16, "highest_NQR_line_MHz": 1.08}}}, "structure": {"cell": {"a": 4.368, "c": 6.226}, "sites": [["Mg", "1a", 0, 0, 0], ["Mg", "1d", 0.5, 0.5, 0.5], ["Hf", "1b", 0, 0, 0.5], ["Rh", "4i", 0, 0.5, 0.2409], ["Ga", "1c", 0.5, 0.5, 0]], "relaxed_in": "r²SCAN", "starting_structure": "a calculated one from the Open Quantum Materials Database"}, "ground_state": {"method": "r²SCAN", "program": "dft", "energy_above_hull_meV_per_atom": 0, "magnetic_order": "none"}, "notes_on_the_results": {"notes": ["By Löwdin's projections, Ga's p orbital along the axis of Vzz holds 0.86 electrons, and the two across it 0.88 each on average. These counts move charge from anions to cations, so they compare only between sites with like neighbours, and to about 0.03 electron. In our tests an imbalance of under 0.2 electron followed the gradient poorly.", "At Mg1, Mg2, Hf and Rh, a coarser mesh of k-points may change the gradient by up to a quarter, or by 0.04 × 10²¹ V/m² where it is small."]}, "run_times": {"this_property": ["r²SCAN single point with electric field gradients (8 atoms, 3,380 k-points): 17 s on 16 vCPUs (AMD EPYC).", "r²SCAN single point with electric field gradients (8 atoms, 1,620 k-points): 34 s on 4 vCPUs (AMD EPYC).", "r²SCAN single point (8 atoms, 720 k-points): 24 s on 4 vCPUs (AMD EPYC).", "Together these used 8.4 vCPU-minutes."]}}